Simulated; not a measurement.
{"material": "amorphous SiO₂", "defect": "La in place of Si", "method": "These results are calculated by density functional theory, in the hybrid HSE06 unless a key names another functional. The film is modelled by 6 periodic cells, with no surface, which were chosen from 12 for a low energy, a wide gap and few dangling bonds. First the learned potential PET-MAD-S 1.6 quenched them from the melt at about 80 K/ps, with springs to keep hot anions from pairing. r²SCAN then aged each by keeping whichever of over 100 local disturbances lowered it, and r²SCAN+rVV10 relaxed it to zero stress. Plain r²SCAN then relaxed its atoms once more. Each site is a random Si atom of a cell. The film only relaxes about the defect, and isn't melted or annealed with it, so an impurity that was there during growth may be bonded otherwise. Our plane-wave PAW DFT code relaxed each charge at fixed volume and spin, first in r²SCAN (500 eV) from distorted starts and from the neighbouring charges' structures, and then in HSE06 (450 eV) from the best of those, at the k-point (¼, ¼, ¼), with Γ too for the band edges. Spin–orbit coupling and zero-point motion are left out. Charged cells have Kumagai and Oba's correction, and vertical levels that of Gake et al., both in our own code, with the film's dielectric constants from perturbation theory in r²SCAN, at Γ in one to three of its cells.", "known_error": "In our tests, mostly on vacancies, H and main-group guests in oxides and nitrides, a site's thermodynamic level in HSE06 moved by 0.05 eV in VASP at the same structures (root mean square), by 0.2 in a cell four times as large, and by 0.2 with 60% more starts, which moved a mean of six sites by 0.1. Most hardly moved, and a few by 1 eV or more. Those starts moved HSE06's vertical levels by 0.4 eV, and formation energies in both HSE06 and r²SCAN by 0.2, apart from two sites in Si₃N₄. Where we compared them, HSE06's gaps of such cells lay from about 1.5 eV under measured ones (SiO₂ and AlN) to about 1 over (Nb₂O₅), so whether a level near an edge is in a real film's gap isn't settled.", "check_against_measurements": "In HSE06, eleven vertical levels in amorphous oxides were 0.9 eV from measured absorption, photoemission and detrapping energies (root mean square), which misses our bar of 0.6, though an absorption also has the attraction that these leave out. The error in a change was 1.2 eV, against 2.1 for predicting none. HSE06's thermodynamic levels in two silicate glasses failed against redox potentials in melts: under 80% of pairs were in order, and changes were worse than predicting none. A melt compensates each charge and these cells don't, and the errors follow the defect's charge, by about 1 eV for each unit.", "warnings": ["Some of these results are doubtful; see the notes after them."], "definitions": "A level is the Fermi level at which two relaxed charges are equal in energy, whatever barrier lies between them. A vertical level keeps the atoms of its first charge, and has no attraction between electron and hole. Each method's edges are its own highest filled and lowest empty levels of the same cell with nothing added. They can be tail states, and they and the film's own traps can lie on the miscoordinated atoms that a fast quench leaves. U is the level at which a charge gains an electron less that at which it loses one. It is given only at sites where every carrier is on or beside the defect, and the spin on the La changes in both steps with no bond between anions made or broken, so its mean needn't be the difference of the mean levels. A carrier counts as spread if under about half of it lies in a sphere of 15 atoms' volume. So small a cell can't hold a shallow, hydrogen-like state. A state with no unpaired electron is spin-restricted. Each method has its own state of each charge, which is the lowest that it found, except that one with a spread carrier has to be 0.7 eV lower to count, and one with a carrier trapped elsewhere 0.5 eV. Charges that weren't tried can be lower, as the film itself can trap further carriers. A bond is any contact within 0.45 Å of the covalent radii's sum that no third atom bridges at over 80°. Formation energies have the Fermi level at the method's own valence edge, and exchange atoms with double hcp La and Si. They leave out what the glass itself gained, where undoing the defect shows a gain. If the La held all the change, its formal valence would be the charge plus 4. An atom's spin or share is that in its Voronoi cell.", "charges_tried": ["0", "−1"], "site": "2 of 6", "place_angstrom": [7.33, 9.98, 1.93], "bonds_of_the_Si_that_was_there_in_r2scan": "O at 1.60, O at 1.62, O at 1.62, O at 1.62 Å", "the_host_cells_atoms_by_number_of_bonds_in_r2scan": {"O": {"2": 72}, "Si": {"4": 36}}, "structure_before_relaxing_made_from_the_r2scan_host": {"lattice_angstrom": [[11.727, 0.015, -0.007], [0.015, 11.403, 0.171], [-0.007, 0.171, 11.573]], "positions_angstrom": {"O1": [3.82, 2.45, 1.67], "O2": [4.86, 1.62, 11.24], "O3": [5.85, 9.45, 1.54], "O4": [7.17, 10.68, 3.38], "O5": [0.85, 3.22, 7.81], "O6": [8.36, 8.76, 2.03], "O7": [6.43, 3.31, 5.99], "O8": [9.11, 4.17, 11.43], "O9": [11.18, 3.27, 10.03], "O10": [3.22, 9.47, 1.35], "O11": [8.32, 3.77, 4.19], "O12": [1.16, 5.36, 11.24], "O13": [7.91, 1.78, 7.53], "O14": [8.79, 6.46, 0.84], "O15": [11.63, 5.28, 2.88], "O16": [5.78, 6.83, 11.23], "O17": [3.09, 5.37, 9.44], "O18": [7.32, 2.04, 10.7], "O19": [3.64, 5.29, 0.4], "O20": [8.17, 5.28, 6.36], "O21": [9.35, 11.15, 6.89], "O22": [2.46, 0.52, 0.26], "O23": [4.16, 6.84, 4.23], "O24": [1.59, 3.27, 2.78], "O25": [9.71, 1.6, 11.51], "O26": [4.35, 0.02, 2.32], "O27": [10.11, 4.2, 7.78], "O28": [1.82, 3.36, 5.32], "O29": [9.74, 2.1, 5.67], "O30": [3.39, 2.97, 7.4], "O31": [10.5, 1.63, 8.13], "O32": [2.71, 7.66, 7.98], "O33": [7.91, 6.12, 9.99], "O34": [2.26, 5.29, 6.94], "O35": [10.15, 9.5, 11.03], "O36": [11.37, 3.28, 1.02], "O37": [10.45, 6.17, 10.46], "O38": [9.48, 6.71, 3.33], "O39": [6.07, 1.78, 3.05], "O40": [0.41, 8.67, 6.94], "O41": [2.91, 10.07, 10.35], "O42": [8.49, 11.21, 10.05], "O43": [2.39, 10.21, 7.74], "O44": [5.48, 5.63, 2.1], "O45": [10.49, 5.0, 5.21], "O46": [3.56, 0.79, 8.89], "O47": [9.61, 8.83, 5.98], "O48": [8.69, 1.38, 3.32], "O49": [3.83, 4.37, 3.79], "O50": [10.86, 8.05, 1.54], "O51": [5.88, 4.16, 11.47], "O52": [2.65, 8.63, 5.55], "O53": [0.72, 6.24, 8.84], "O54": [0.58, 7.9, 10.9], "O55": [0.8, 9.96, 0.5], "O56": [4.88, 9.89, 8.46], "O57": [7.2, 9.56, 7.13], "O58": [11.51, 7.32, 4.8], "O59": [6.25, 5.4, 4.52], "O60": [7.83, 11.16, 0.94], "O61": [7.63, 8.71, 10.56], "O62": [7.03, 0.81, 5.27], "O63": [10.34, 6.71, 7.13], "O64": [10.8, 2.86, 3.47], "O65": [5.33, 1.24, 7.14], "O66": [3.54, 1.84, 4.09], "O67": [5.32, 2.93, 9.14], "O68": [4.46, 9.29, 3.81], "O69": [5.12, 8.33, 6.26], "O70": [9.31, 9.15, 8.58], "O71": [6.15, 7.63, 8.66], "O72": [2.7, 3.19, 10.94], "Si73": [8.33, 0.85, 11.11], "Si74": [0.28, 6.41, 10.38], "Si75": [0.06, 3.68, 2.53], "Si76": [5.88, 2.74, 10.65], "Si77": [4.47, 9.85, 2.3], "Si78": [10.8, 6.07, 4.03], "Si79": [5.82, 8.86, 7.63], "Si80": [11.47, 8.79, 0.22], "Si81": [9.37, 1.3, 7.03], "Si82": [6.67, 1.8, 6.49], "Si83": [3.46, 10.57, 8.91], "Si84": [10.33, 3.1, 11.4], "Si85": [8.88, 9.63, 10.06], "Si86": [6.84, 7.34, 10.1], "Si87": [11.11, 3.1, 8.43], "Si88": [3.4, 1.83, 0.23], "Si89": [8.82, 9.66, 7.13], "Si90": [2.02, 8.8, 7.04], "Si91": [4.92, 5.55, 3.63], "Si92": [2.36, 10.31, 0.25], "Si93": [4.12, 8.26, 4.99], "Si94": [10.93, 7.91, 6.2], "Si95": [4.49, 1.52, 2.82], "Si96": [7.23, 0.81, 3.68], "Si97": [7.3, 4.45, 5.26], "Si98": [9.41, 2.56, 4.17], "Si99": [9.04, 5.75, 11.09], "Si100": [2.69, 3.24, 3.97], "Si101": [2.24, 6.15, 8.3], "Si102": [2.64, 4.81, 10.9], "Si103": [4.38, 2.0, 8.19], "Si104": [9.36, 7.51, 1.93], "Si105": [5.25, 5.38, 0.51], "Si106": [9.77, 5.28, 6.65], "Si107": [2.07, 3.68, 6.87], "La108": [7.33, 9.98, 1.93]}}, "gap_in_hse06_ev": 7.51, "gap_in_r2scan_ev": 6.36, "levels": [{"charges": "0/−1", "above_valence_edge_in_hse06_ev": 2.12, "below_conduction_edge_in_hse06_ev": 5.39, "above_valence_edge_in_r2scan_ev": 1.37, "notes_on_hse06": ["Here the spin changes on the atoms beside the La, and hardly on the La itself."]}], "vertical_levels": [{"from_charge": "0", "to_charge": "−1", "above_valence_edge_in_hse06_ev": 4.27, "below_conduction_edge_in_hse06_ev": 3.24}, {"from_charge": "−1", "to_charge": "0", "above_valence_edge_in_hse06_ev": 1.05, "below_conduction_edge_in_hse06_ev": 6.46}], "states_in_hse06": [{"charge": "0", "unpaired_electrons": 1, "carriers": "on or beside the defect", "lowest_of_the_charges_tried_at_fermi_levels": "below 2.12 eV", "formation_energy_in_r2scan_ev": 2.63, "bonds_of_the_added_La": "O at 2.17, O at 2.19, O at 2.32, O at 2.44, O at 2.58, O at 3.07 Å", "atoms_with_most_spin": [{"atom": "O4", "spin": 0.78, "from_the_added_atom_angstrom": 2.4, "bonds": "Si at 1.63, La at 2.44 Å"}, {"atom": "O60", "spin": 0.18, "from_the_added_atom_angstrom": 2.3, "bonds": "Si at 1.60, La at 2.32 Å"}], "other_minima": [{"uncorrected_energy_over_this_in_hse06_ev": 0.06, "unpaired_electrons": 1}, {"uncorrected_energy_over_this_in_hse06_ev": 0.31, "unpaired_electrons": 1}], "unpaired_electrons_tried_in_either_method": [1], "starts": {"HSE06": 4, "r²SCAN": 8}, "largest_force_ev_per_angstrom": 0.012, "relaxed_positions_of_atoms_that_moved_over_0.15_angstrom": {"O3": [5.12, 8.83, 1.86], "O6": [8.87, 8.52, 2.62], "O8": [9.19, 4.28, 11.52], "O10": [2.71, 9.73, 1.62], "O12": [1.18, 5.56, 11.27], "O14": [8.83, 6.63, 0.82], "O15": [12.17, 5.13, 3.2], "O18": [7.34, 2.19, 10.68], "O19": [3.65, 5.44, 0.41], "O22": [2.37, 0.66, 0.21], "O23": [4.24, 6.97, 4.17], "O24": [1.7, 2.97, 2.79], "O25": [9.71, 1.73, 11.62], "O26": [4.48, -0.02, 2.24], "O32": [2.67, 7.6, 8.14], "O35": [9.96, 9.38, 11.17], "O36": [11.47, 3.4, 1.06], "O38": [9.89, 6.17, 3.14], "O39": [6.17, 1.84, 2.89], "O40": [0.34, 8.62, 7.09], "O41": [2.96, 10.11, 10.49], "O42": [8.47, 11.29, 10.24], "O43": [2.38, 10.12, 7.86], "O45": [10.63, 4.88, 5.37], "O50": [11.15, 7.86, 1.41], "O51": [5.81, 4.26, 11.36], "O52": [2.51, 8.37, 5.72], "O53": [0.7, 6.09, 8.8], "O54": [0.52, 8.05, 10.6], "O55": [0.61, 10.11, 0.25], "O60": [7.65, 11.43, 1.08], "O61": [7.54, 8.78, 10.44], "O62": [7.01, 0.82, 5.12], "O66": [3.76, 1.86, 4.09], "O68": [3.96, 9.56, 4.08], "O70": [9.34, 9.32, 8.61], "O72": [2.63, 3.32, 11.06], "Si73": [8.28, 1.01, 11.27], "Si75": [0.24, 3.6, 2.59], "Si77": [4.07, 9.82, 2.49], "Si78": [11.1, 5.87, 4.16], "Si90": [1.95, 8.71, 7.19], "Si92": [2.2, 10.45, 0.27], "Si93": [3.98, 8.29, 5.06], "Si96": [7.3, 0.88, 3.53], "Si104": [9.72, 7.34, 2.04], "La108": [7.2, 9.17, 1.37]}}, {"charge": "−1", "unpaired_electrons": 0, "lowest_of_the_charges_tried_at_fermi_levels": "above 2.12 eV", "formation_energy_in_r2scan_ev": 4.0, "correction_included_in_hse06_ev": 0.18, "bonds_of_the_added_La": "O at 2.22, O at 2.23, O at 2.24, O at 2.26, O at 2.82 Å", "unpaired_electrons_tried_in_either_method": [0], "starts": {"HSE06": 1, "r²SCAN": 7}, "largest_force_ev_per_angstrom": 0.026, "relaxed_positions_of_atoms_that_moved_over_0.15_angstrom": {"O2": [4.82, 1.75, 11.15], "O3": [5.14, 8.8, 1.77], "O4": [6.98, 10.55, 3.63], "O6": [9.06, 8.63, 2.54], "O8": [9.19, 4.32, 11.41], "O10": [2.7, 9.67, 1.57], "O11": [8.32, 3.62, 4.25], "O12": [1.16, 5.6, 11.24], "O13": [8.06, 1.88, 7.55], "O14": [8.87, 6.64, 0.77], "O15": [12.12, 5.08, 3.15], "O18": [7.31, 2.28, 10.44], "O19": [3.62, 5.46, 0.44], "O24": [1.64, 2.92, 2.73], "O25": [9.7, 1.78, 11.39], "O26": [4.43, -0.08, 2.22], "O29": [9.9, 2.02, 5.65], "O30": [3.4, 2.81, 7.21], "O32": [2.69, 7.59, 8.16], "O34": [2.43, 5.23, 6.93], "O35": [9.98, 9.44, 11.14], "O37": [10.45, 6.26, 10.32], "O38": [9.89, 6.21, 3.08], "O40": [0.35, 8.59, 7.08], "O45": [10.61, 4.88, 5.3], "O48": [8.73, 1.2, 3.38], "O50": [11.22, 7.81, 1.29], "O51": [5.8, 4.27, 11.4], "O52": [2.52, 8.32, 5.74], "O53": [0.73, 6.06, 8.74], "O54": [0.51, 8.08, 10.48], "O55": [0.63, 10.12, 0.19], "O60": [7.61, 11.65, 0.91], "O61": [7.49, 8.85, 10.55], "O62": [7.16, 0.87, 5.37], "O65": [5.49, 1.2, 7.3], "O67": [5.16, 3.06, 9.08], "O68": [3.9, 9.46, 4.02], "O72": [2.63, 3.33, 11.15], "Si73": [8.25, 1.09, 11.07], "Si74": [0.28, 6.5, 10.22], "Si75": [0.17, 3.56, 2.55], "Si76": [5.83, 2.87, 10.55], "Si77": [4.08, 9.74, 2.44], "Si78": [11.07, 5.87, 4.1], "Si80": [11.47, 8.8, 0.02], "Si90": [1.96, 8.69, 7.19], "Si92": [2.21, 10.45, 0.25], "Si93": [3.98, 8.24, 5.05], "Si95": [4.59, 1.39, 2.83], "Si96": [7.24, 0.65, 3.76], "Si104": [9.77, 7.37, 1.95], "La108": [7.25, 9.55, 1.65]}}], "notes_on_the_results": {"warnings": ["HSE06 often shares a hole between two O in silica, as at five of our six sites of Al there, where spin resonance finds it on one."]}}